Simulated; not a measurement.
{"series": "Interstitial Cu at the dislocations of ZnTe", "what_changes": "the dislocation", "about": "These values are gathered from the members' own records, and the series may have further members that aren't given here. A pair of members is compared in the methods that have both. The methods disagree on it if two put it in opposite orders, each by more than any stated margin, and it's otherwise too close to tell if one is within that margin. Signs are counted likewise. A percentage is null where the mean size is within the margin. Agreement between methods doesn't show that they're right.", "quantities": [{"quantity": "the binding energy at the best place found, with the Fermi level at mid-gap unless a note says otherwise, in eV (positive for attraction)", "methods_and_checks": ["Plane-wave PAW DFT, on periodic arrays of dislocations 1 to 4 nm apart. r²SCAN relaxed the structures, and the other methods are single points. This kind of calculation missed its small check against measurements. In Si, r²SCAN binds neutral O 44% and neutral B 90% more strongly than measured, and neutral Au 53% more weakly, though measurements average over sites. A weaker check of sites, mostly against images of nitride alloys, passed with 9 of 10: in eight cases in GaN, AlN and diamond (four from one experiment) r²SCAN puts the solute on the observed side of the core, as its size alone would, and in GaN it picks the dislocation that gathers more Al, but not the one that gathers more Mg. Binding energies in other hosts, and the charge levels, are unchecked."], "members": [{"member": "30° Shockley partial (Te core)", "note": "Its charge is +1 at the core and +1 in the perfect crystal. Its record lists doubts.", "r²SCAN": 1.25, "HSE06": 1.31, "dielectric-dependent r²SCAN hybrid": 1.31}, {"member": "30° Shockley partial (Zn core)", "note": "Its charge is −1 at the core and +1 in the perfect crystal. Its record lists doubts.", "r²SCAN": 0.48, "HSE06": 0.18, "dielectric-dependent r²SCAN hybrid": 0.37}, {"member": "perfect screw dislocation (glide set)", "note": "Its charge is +1 at the core and +1 in the perfect crystal.", "r²SCAN": 0.93, "HSE06": 0.89, "dielectric-dependent r²SCAN hybrid": 0.92}], "agreement": {"margin": 0.03, "all methods": {"on_each_member's_sign": {"agree": 3, "disagree": 0}, "on_each_pair's_order": {"agree": 3, "disagree": 0}}, "HSE06 against r²SCAN": {"on_each_member's_sign": {"agree": 3, "disagree": 0}, "on_each_pair's_order": {"agree": 3, "disagree": 0}, "mean_difference": -0.0933, "mean_absolute_difference_as_percent_of_the_mean_size": 15.0, "mean_absolute_difference_in_changes_between_members_as_percent_of_their_mean_size": 46.8}, "dielectric-dependent r²SCAN hybrid against r²SCAN": {"on_each_member's_sign": {"agree": 3, "disagree": 0}, "on_each_pair's_order": {"agree": 3, "disagree": 0}, "mean_difference": -0.02, "mean_absolute_difference_as_percent_of_the_mean_size": 6.8, "mean_absolute_difference_in_changes_between_members_as_percent_of_their_mean_size": 22.1}}}]}